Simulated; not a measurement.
{"molecule": "Hf(OMe)4(NCMe)", "what": "The cross section and rate for the ionisation of (acetonitrile)tetramethoxohafnium by electrons, with its polarisability, in the gas", "formula": "C6H15HfNO4", "ligands": {"OMe": "methoxo", "NCMe": "acetonitrile"}, "about": "Each species is calculated as one molecule in vacuum, in its lowest form found. Molecules are chosen to fill series, and some have never been made.", "series": ["The ions of Hf(NCMe)X4, in the gas", "The ions of Hf(OMe)4L (L neutral), in the gas"], "method": {"structure": "The lowest form found of the neutral, a singlet, from starts that the learned potential OrbMol-v2 proposed. It was relaxed in ωB97X-D3(BJ), in PySCF.", "cross_section": "The binary-encounter-Bethe (BEB) model of Kim and Rudd (Phys. Rev. A 50, 3954), a formula with no fitted constant, on the binding and kinetic energies of Hartree–Fock orbitals from PySCF 2.15.1. Those are in def2-TZVP. The level with the largest share (96%) of the orbital that ωB97X-D3(BJ)'s ion lacks is moved to ωB97M-V's vertical ionisation energy, as is any that lies above that, and the others keep Hartree–Fock's energies, which are often too deep. The rates depend strongly on those levels, so they're rougher than the peak. It's the total over all the ions that a collision gives, but leaves out excitation followed by autoionisation. Orbitals of like energies are listed together. Atoms beyond Ne have that basis uncontracted, and SBKJC core potentials, after Huo and Kim (Chem. Phys. Lett. 319, 576). Ionisation from those cores is left out.", "on_G₀W₀'s_levels": "The same sum, on ωB97X-D3(BJ)'s orbitals in that basis, with their binding energies from PySCF's G₀W₀ (density-fitted, by analytic continuation), and with no level moved. Each estimates a band of the photoelectron spectrum, without spin–orbit coupling, though beyond about 20 eV a real band often breaks up into satellites. Levels that DFT puts deeper than 40 eV only keep DFT's energies, and are marked so. A level's make-up is Löwdin's, in the free atoms' orbitals.", "dipole_and_polarisability": "ωB97M-V without its VV10 term, in PySCF, with all electrons in x2c-TZVPPall and diffuse functions. The polarisability is the electronic part alone, from the dipole in small static fields."}, "checks_against_measurements": ["On 1 measured peak cross section of a transition metal's compound, BEB on Hartree–Fock's levels is off by 0.30 Å² (2.0%), but that is too few to judge. BEB on G₀W₀'s levels is off by 9.7%.", "The rates, and the cross sections away from the peak, aren't checked.", "On 23 measured first photoelectron bands of transition metals' compounds (mostly closed shells), G₀W₀ is off by a mean of 0.25 eV (2.6%) and at most 0.7 eV, which passes the limit of 5% that was set beforehand. Their deeper levels aren't checked.", "On 16 measured polarisabilities (of hydrides, halides, three metallocenes and OsO4), ωB97M-V is off by a mean of 0.31 Å³ (3.6%), which passes the limit of 6% that was set beforehand, as do its trends. It had no case like this one, so this counts as unchecked."], "vertical_ionisation_energy_eV": {"ωB97M-V": 9.03, "PBE0-D3(BJ)": 8.4, "r²SCAN-D4": 7.92, "B2GP-PLYP-D3(BJ)": 8.93}, "Hartree–Fock_orbitals_[binding_eV,kinetic_eV,electrons]": [[10.8, 54.3, 6, "moved to the ionisation energy"], [11.0, 53.5, 2], [11.4, 49.0, 4], [11.8, 46.4, 4], [13.8, 38.4, 4], [15.3, 46.9, 2], [15.7, 40.5, 4], [15.9, 46.4, 2], [16.0, 36.9, 8], [16.1, 38.3, 4], [16.4, 37.5, 2], [16.5, 46.2, 2], [17.7, 45.8, 2], [17.8, 26.8, 4], [19.9, 41.7, 2], [23.8, 43.2, 8], [29.0, 38.3, 2], [34.5, 68.3, 8], [35.0, 69.5, 2], [44.4, 43.4, 6], [80.7, 33.1, 2], [306.8, 436.0, 12], [424.7, 602.0, 2], [557.7, 794.4, 8]], "BEB_cross_section_Å²": {"10 eV": 0.344, "12 eV": 1.28, "15 eV": 3.51, "20 eV": 8.86, "30 eV": 17.7, "50 eV": 25.7, "70 eV": 28.0, "100 eV": 27.9, "200 eV": 23.0, "500 eV": 13.9, "1000 eV": 8.5}, "its_peak": {"eV": 83, "Å²": 28.2}, "BEB_rate_coefficient_for_Maxwellian_electrons_m³_per_s": {"kT = 2 eV": {"value": 6.9e-16, "with_the_methods'_highest_and_lowest_ionisation_energies": [6.9e-16, 1.2e-15]}, "kT = 3 eV": {"value": 5.2e-15, "with_the_methods'_highest_and_lowest_ionisation_energies": [5.2e-15, 7.4e-15]}, "kT = 5 eV": {"value": 3.3e-14, "with_the_methods'_highest_and_lowest_ionisation_energies": [3.3e-14, 4e-14]}, "kT = 10 eV": {"value": 1.8e-13, "with_the_methods'_highest_and_lowest_ionisation_energies": [1.8e-13, 2e-13]}}, "on_G₀W₀'s_levels": {"G₀W₀_levels_[binding_eV,kinetic_eV,electrons,make-up]": [[9.4, 58.0, 6, "77% O 2p"], [9.5, 56.9, 2, "74% O 2p"], [10.0, 51.2, 4, "65% O 2p"], [10.4, 48.3, 4, "55% O 2p"], [13.3, 40.1, 4, "46% N 2p, 39% C 2p"], [14.0, 48.1, 2, "33% O 2p, 29% C 2p"], [14.4, 40.6, 2, "41% C 2p, 33% O 2p"], [14.4, 49.8, 2, "42% O 2p, 26% C 2p"], [14.6, 36.3, 10, "44% C 2p, 27% O 2p"], [14.8, 36.2, 6, "41% C 2p, 29% O 2p"], [14.9, 49.2, 2, "49% O 2p, 25% C 2p"], [15.7, 46.0, 2, "37% N 2p"], [16.9, 27.4, 4, "63% C 2p, 26% H 1s"], [18.2, 41.0, 2, "52% C 2p"], [21.2, 45.1, 8, "35% C 2s, 32% H 1s"], [25.8, 39.8, 2, "47% C 2s, 24% C 2p"], [29.2, 69.7, 8, "54% O 2s"], [29.6, 65.3, 2, "33% O 2s, 21% C 2s"], [40.2, 43.0, 6, "94% Hf 5p", "DFT's"], [72.2, 33.6, 2, "97% Hf 5s", "DFT's"], [280.7, 435.5, 12, "99% C 1s", "DFT's"], [393.2, 601.3, 2, "99% N 1s", "DFT's"], [521.5, 793.8, 8, "100% O 1s", "DFT's"]], "BEB_cross_section_Å²": {"10 eV": 0.25, "12 eV": 1.78, "15 eV": 4.49, "20 eV": 11.2, "30 eV": 21.0, "50 eV": 29.6, "70 eV": 31.8, "100 eV": 31.5, "200 eV": 25.6, "500 eV": 15.3, "1000 eV": 9.38}, "its_peak": {"eV": 80, "Å²": 32.0}, "BEB_rate_coefficient_for_Maxwellian_electrons_m³_per_s": {"kT = 2 eV": 8.7e-16, "kT = 3 eV": 6.6e-15, "kT = 5 eV": 4.2e-14, "kT = 10 eV": 2.1e-13}, "agreement": "Its first level, at 9.31 eV, is 3% above ωB97M-V's vertical ionisation energy. Its peak is 13% above that on Hartree–Fock's levels, and its rate at kT = 3 eV is 27% above theirs."}, "in_ωB97M-V": {"dipole_moment_D": 6.7, "mean_polarisability_Å³": 21.2}, "atoms_in_ωB97X-D3(BJ)_Å": "Hf 0.000 0.000 0.000; C -2.026 -0.950 2.405; O -0.945 -0.638 1.594; H -1.943 -0.452 3.389; H -2.985 -0.631 1.949; H -2.089 -2.039 2.585; C 3.124 -0.665 0.863; O 1.830 -0.502 0.389; H 3.660 0.302 0.899; H 3.124 -1.092 1.883; H 3.701 -1.347 0.211; C -0.226 3.230 -0.558; O 0.161 1.939 -0.229; H -1.301 3.278 -0.827; H 0.351 3.613 -1.420; H -0.063 3.923 0.289; C 0.478 -1.921 -2.455; O -0.263 -1.052 -1.648; H 1.501 -2.076 -2.064; H 0.565 -1.522 -3.484; H -0.014 -2.909 -2.522; C -4.774 1.176 -1.291; C -3.406 0.847 -0.897; N -2.333 0.585 -0.596; H -5.028 0.641 -2.217; H -5.471 0.876 -0.495; H -4.861 2.258 -1.460", "run_times": ["ωB97X-D3(BJ) relaxations of a neutral species, with its vibrations, and its single points in four functionals and with spin–orbit coupling, and its ions at that structure, its Hartree–Fock orbitals and its dipole in small fields, in PySCF (27 atoms): 2,679 s on 16 vCPUs (AMD EPYC).", "ωB97X-D3(BJ) single points of a neutral and its cation, with the neutral's Hartree–Fock orbitals and G0W0 levels, in PySCF (27 atoms): 323 s on 16 vCPUs (Intel Xeon)."]}